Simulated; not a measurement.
{"formula": "Gd2TeO6", "space_group": "P2_12_12_1", "property": "magnetic ground state among collinear orders", "method": {"name": "r²SCAN", "program": "dft", "known_error": "On compounds whose moments are Gd's in our tests, it told rightly whether a magnet has a net moment or is an antiferromagnet in 74 of 88, and gave a net moment to 14 of the 68 antiferromagnets. Its competing phases and elements may have used any of our builds. Put on one zero, their energies agreed within 0.13 meV per atom in nine of ten, but about one magnetic run in fifty ended in another state."}, "notes": ["The moments are spins alone, and a site's is that within a sphere whose radius is about 0.4 of its atom's shortest bond.", "A label such as Gd1 counts that element's sites, in the structure's order.", "The values with spin–orbit coupling rest on a further run, with no atom moved and the spins started along c. All the others leave it out.", "The gap in r²SCAN is typically 20 to 30% too narrow, by our tests."], "caution": "Some of these results are doubtful; see the notes after them.", "structure": {"cell": {"a": 5.333, "b": 9.181, "c": 10.048}, "sites": [["Gd", "4a", 0.0225, 0.104, 0.0388], ["Gd", "4a", 0.0363, 0.2172, 0.6358], ["Te", "4a", 0.0401, 0.4952, 0.1467], ["O", "4a", 0.0798, 0.8474, 0.4726], ["O", "4a", 0.1663, 0.9474, 0.2056], ["O", "4a", 0.1845, 0.639, 0.2601], ["O", "4a", 0.1863, 0.6392, 0.6783], ["O", "4a", 0.2273, 0.113, 0.431], ["O", "4a", 0.2448, 0.5852, 0.0071]], "relaxed_in": "r²SCAN", "starting_structure": "a measured one from the Crystallography Open Database"}, "values": {"magnetic_order": "antiferromagnetic", "kind_of_order_is_decided_in_this_method": false, "net_moment_μB_per_formula_unit": 0.0, "site_moments_μB": {"Gd1": [6.85, -6.85], "Gd2": [6.87, -6.87]}, "with_spin_orbit": {"sizes_of_spin_moments_μB": {"Gd": 6.83}}, "without_it_on_the_same_k_points": {"sizes_of_spin_moments_μB": {"Gd": 6.86}}, "list_of_orders": [{"order": "the ground state's order (spins opposed in all of the Gd1–Gd1 pairs at 3.86 Å, all of the Gd1–Gd2 pairs at 3.90 Å, all at 4.18 Å, all at 4.30 Å, none at 4.48 Å and all of the Gd2–Gd2 pairs at 5.15 Å)", "energy_meV_per_magnetic_atom": -0.6}, {"order": "spins opposed in all of the Gd1–Gd1 pairs at 3.86 Å, none of the Gd1–Gd2 pairs at 3.90 Å, all at 4.18 Å, none at 4.30 Å, none at 4.48 Å and none of the Gd2–Gd2 pairs at 5.15 Å", "energy_meV_per_magnetic_atom": -0.6}, {"order": "spins opposed in all of the Gd1–Gd1 pairs at 3.86 Å, half of the Gd1–Gd2 pairs at 3.90 Å, half at 4.18 Å, half at 4.30 Å, half at 4.48 Å and all of the Gd2–Gd2 pairs at 5.15 Å", "energy_meV_per_magnetic_atom": -0.5}, {"order": "spins opposed in all of the Gd1–Gd1 pairs at 3.86 Å, all of the Gd1–Gd2 pairs at 3.90 Å, none at 4.18 Å, all at 4.30 Å, all at 4.48 Å and none of the Gd2–Gd2 pairs at 5.15 Å", "energy_meV_per_magnetic_atom": -0.5}, {"order": "parallel spins", "energy_meV_per_magnetic_atom": 0}]}, "ground_state": {"method": "r²SCAN", "program": "dft", "energy_above_hull_meV_per_atom": 0}, "notes_on_the_results": {"notes": ["By their coarse meshes of k-points, the list's energies can be several meV off.", "The lowest orders that were compared lie within 1 meV per magnetic atom of each other, so in this method the crystal would order only below about 10 K, if at all, unless other pairs of spins couple more strongly.", "The magnetic order is undecided, since the lowest states are too close to rank with confidence. One of them has a net moment of 3.5 μB per formula unit, and the values are for another. Spins are opposed in all of the Gd1–Gd1 pairs at 3.86 Å and in all of the Gd2–Gd2 pairs at 3.86 Å. The pairs that O bridges at over 140° are Gd–O–Gd at 4.48 Å (147°), all parallel.", "This is the lowest state found from 45 collinear starts. The list's distances and energies, per Gd, are from rougher runs with fewer k-points, on the structure relaxed from parallel spins. With the full k-points, and relaxed only where that promised a gain, this state lies 0.6 meV per Gd below parallel spins. Relaxing this order promised next to no gain, so its structure is the one to which the parallel start relaxed. In the rougher runs, an opposed order at −0.5 meV per Gd has a gap in r²SCAN that is 0.10 eV wider than parallel spins'. The list leaves out further states, from −0.5 up."]}}